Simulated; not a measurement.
{"formula": "Na2Li2OsO6", "space_group": "P-31m", "property": "electric field gradients and quadrupole couplings", "method": {"name": "r²SCAN", "program": "dft", "known_error": "These runs use's own PAW data, which differ from the ground state's."}, "notes": ["The gradients are for atoms at rest. Vzz is the tensor's principal value of largest size. A coupling is the size of eQVzz/h, for the isotope's tabulated quadrupole moment Q (Stone, IAEA, INDC(NDS)-0833, 2021).", "Spin–orbit coupling is left out, which can move the gradients at and beside Os. In our tests it moved some heavy elements' by next to nothing, and Bi's in Bi₂Se₃ by over half.", "We haven't compared a gradient at Os with measurement, so the known error doesn't cover it.", "The remaining notes are on the crystal's structure and ground state.", "The gap in r²SCAN is typically 20 to 30% too narrow, by our tests."], "structure": {"cell": {"a": 5.036, "c": 5.302}, "sites": [["Na", "2c", "1/3", "2/3", 0], ["Li", "2d", "1/3", "2/3", 0.5], ["Os", "1b", 0, 0, 0.5], ["O", "6k", 0.3024, 0, 0.3014]], "relaxed_in": "r²SCAN", "starting_structure": "a calculated one from the Alexandria database"}, "values": {"sites": {"Na": {"Vzz_1e21_V_per_m2": -0.94, "asymmetry": 0.0, "isotope": "23Na", "quadrupole_coupling_size_MHz": 2.37, "highest_NQR_line_MHz": 1.19}, "Li": {"Vzz_1e21_V_per_m2": 0.035, "asymmetry": 0.0, "isotope": "7Li", "quadrupole_coupling_size_MHz": 0.033, "highest_NQR_line_MHz": 0.017}, "Os": {"Vzz_1e21_V_per_m2": 1.98, "asymmetry": 0.0, "Vzz_axis": "along c", "isotope": "189Os", "quadrupole_coupling_size_MHz": 41.2, "highest_NQR_line_MHz": 20.6}, "O": {"Vzz_1e21_V_per_m2": 2.44, "asymmetry": 0.39, "isotope": "17O", "quadrupole_coupling_size_MHz": 1.51, "highest_NQR_line_MHz": 0.441}}}, "ground_state": {"method": "r²SCAN", "program": "dft", "energy_above_hull_meV_per_atom": 11, "magnetic_order": "none"}, "notes_on_the_results": {"notes": ["By Löwdin's projections in the DFT code, Os's d orbitals hold 5.36 electrons, and dxy + dx²−y² − (dxz + dyz)/2 − dz² is 0.00, with z along the axis of Vzz. These counts move charge from anions to cations, so they compare only between sites with like neighbours, and to about 0.03 electron. A positive imbalance makes Vzz more positive, but uneven p orbitals, which aren't counted, often outweigh it."]}, "run_times": {"this_property": ["r²SCAN single point with electric field gradients (11 atoms, 448 k-points): 20 s on 4 vCPUs (Intel Xeon).", "r²SCAN single point (11 atoms, 448 k-points): 11 s on 4 vCPUs (Intel Xeon).", "Together these used 2.1 vCPU-minutes."]}}